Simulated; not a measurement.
{"material": "amorphous Ge₂₈Se₃₉Te₃₃", "family": "selector and phase-change alloys", "design": {"base": "Se", "second": "Te", "second_percent": 33, "third": "Ge", "third_percent": 28, "fourth": null, "fourth_percent": 0}, "nominal_atomic_percent": {"Ge": 28.0, "Se": 39.0, "Te": 33.0}, "method": "One cell of this glass, which learned potentials quenched from the melt and DFT then relaxed. One cell's values scatter about the glass's. The melts were cooled under a load, which was chosen to bring six trial glasses near their measured densities. So fast a quench leaves more disorder than a real glass has, and the composition may really crystallise or unmix. VASP then calculated the cells in r²SCAN+rVV10 at one k-point, without spin. A cell counts as relaxed if no force is over 0.15 eV/Å. A learned potential proposes how the ions follow a strain or a field, and directions in which it slides are pinned. That can leave one cell's modulus a fifth too high. The moduli are Voigt's averages, an upper bound. Neighbours are counted within 0.4 Å of the sum of their covalent radii but not across four-membered rings, and their means are over the atoms. The mean bond length averages each kind of bond's median. The formation energy is from the elements' crystals and molecules, whose runs had their own cutoff and k-meshes, with no correction. The electrons' responses are plain r²SCAN's. The spectrum is of independent electrons on a finer mesh, with the empty bands raised by HSE06's shift. Tauc's line is fitted where α is 100,000 to 400,000 per cm. The index is at 1550 nm, from that spectrum alone. The index leaves out the defects' absorption, below the Tauc gap or under 0.25 eV in r²SCAN. A nearly gapless cell's index can be a fifth from the others'.", "check_against_measurements": {"summary": "Against measurements on chalcogenide films and glasses, this method's mean error, and its root-mean-square error in a change, were: density 3% low and 4% (32 cases, and 1 with no value); Young's modulus 14% low and 20% (32 cases); index 7% high and 11% (18 cases); dielectric constant κ 4% high and 24% (8 cases, and 2 with no value); Tauc gap 22% low and 29% (27 cases). Over amorphous materials of all sorts, they were 1% high and 2% for 50 bond lengths, and 1% high and 13% for 53 coordination numbers. Between like materials the Tauc gap did no better than predicting no change. There were too few cases to judge dielectric constant κ. No formation energy or thermal conductivity was compared.", "properties": {"density": {"bar": "met", "least_change_taken_as_resolved": "10%"}, "Young's modulus": {"bar": "missed, with an error in a change of 20%, against a bar of 13% and 44% for predicting no change", "least_change_taken_as_resolved": "22%"}, "refractive index": {"bar": "missed, with an error in a change of 11%, against a bar of 3.5% and 22% for predicting no change", "least_change_taken_as_resolved": "13%"}, "mean bond length": {"bar": "missed, with an error in a change of 2.7% among films, against a bar of 2% and 22% for predicting no change", "least_change_taken_as_resolved": "4%"}, "mean coordination number": {"bar": "missed, with an error in a change of 13% (15% among films), against a bar of 10% and 69% for predicting no change", "least_change_taken_as_resolved": "17%"}}, "failed": {"Tauc gap, between like materials": "an error in a change of 29%, against a bar of 9% and 24% for predicting no change"}}, "atoms_in_the_cell": {"Ge": 28, "Se": 39, "Te": 33}, "density_g_per_cm3": 4.736, "youngs_modulus_gpa": 18.817, "mean_coordination": 2.58, "mean_bond_length_angstrom": 2.504, "formation_energy_ev_per_atom": -0.087, "static_dielectric_constant": 11.989, "refractive_index": 3.102, "tauc_gap_ev": 0.903, "bulk_modulus_gpa": 13.377, "shear_modulus_gpa": 7.434, "electronic_dielectric_constant": 8.783, "hse06_gap_between_levels_at_gamma_ev": 1.058, "failures": [], "structure_from_the_learned_potential": {"cubic_cell_side_angstrom": 14.781, "positions_angstrom": {"Ge": [[14.206, 14.075, 7.6], [1.741, 11.059, 11.675], [11.022, 2.476, 11.846], [0.763, 0.934, 6.207], [1.405, 14.589, 10.577], [5.198, 10.368, 12.103], [6.983, 14.016, 4.451], [5.366, 11.237, 2.982], [8.656, 7.609, 7.658], [12.721, 10.501, 11.939], [4.765, 4.493, 14.538], [3.609, 4.729, 3.297], [9.161, 11.364, 12.054], [10.544, 4.443, 8.523], [2.953, 10.434, 0.187], [8.237, 0.185, 10.89], [14.623, 11.007, 4.073], [12.483, 1.681, 14.72], [1.519, 4.375, 13.449], [7.253, 14.267, 8.031], [12.836, 1.519, 3.797], [2.284, 4.315, 6.774], [7.574, 10.998, 6.152], [9.593, 4.83, 5.622], [13.595, 10.626, 0.66], [0.367, 3.331, 1.875], [5.845, 14.257, 1.016], [3.152, 12.792, 14.126]], "Se": [[0.211, 3.122, 6.867], [3.454, 14.18, 1.238], [8.429, 13.513, 12.786], [4.111, 6.111, 1.414], [9.438, 14.234, 8.976], [0.029, 1.436, 0.468], [6.201, 12.171, 7.752], [6.614, 11.97, 1.081], [11.753, 1.452, 5.932], [7.185, 0.892, 6.13], [7.132, 0.691, 2.617], [5.733, 4.108, 4.222], [11.839, 9.839, 2.167], [5.02, 5.728, 12.547], [3.145, 2.829, 14.157], [13.876, 14.575, 9.882], [11.799, 4.547, 6.467], [11.916, 2.859, 9.642], [3.21, 10.265, 2.541], [1.617, 12.09, 5.331], [8.804, 12.508, 4.768], [14.564, 10.385, 10.458], [4.766, 9.163, 14.106], [0.113, 0.318, 3.984], [4.828, 13.034, 4.416], [13.303, 3.801, 3.29], [11.93, 0.437, 12.738], [8.673, 2.447, 11.531], [2.391, 2.71, 3.028], [0.347, 5.283, 0.551], [8.427, 3.884, 7.518], [2.509, 5.467, 8.849], [9.17, 9.95, 7.587], [9.94, 10.559, 14.186], [14.373, 12.347, 2.13], [9.369, 7.171, 5.444], [6.068, 0.408, 9.878], [12.682, 12.062, 13.754], [4.8, 12.753, 12.376]], "Te": [[2.553, 6.482, 12.327], [7.445, 9.751, 11.029], [3.639, 9.156, 10.35], [12.539, 10.674, 5.674], [0.897, 13.557, 12.982], [7.277, 5.551, 2.541], [4.843, 8.98, 7.775], [1.37, 7.653, 8.153], [8.448, 8.59, 0.243], [0.736, 9.157, 14.348], [13.104, 7.805, 5.294], [10.671, 7.666, 1.642], [12.117, 8.161, 12.879], [9.358, 3.865, 3.251], [11.923, 13.648, 6.426], [0.494, 8.524, 3.718], [11.883, 4.054, 13.747], [11.056, 11.492, 10.282], [10.192, 6.771, 9.634], [3.258, 0.376, 6.664], [2.701, 12.593, 9.474], [0.513, 11.602, 7.622], [0.12, 3.133, 11.619], [13.818, 6.543, 11.409], [6.173, 0.956, 13.677], [6.232, 6.649, 8.006], [13.49, 7.155, 8.636], [4.437, 2.874, 6.603], [2.402, 6.23, 5.024], [6.423, 9.345, 4.472], [11.234, 0.586, 1.953], [6.97, 3.265, 0.308], [2.389, 2.192, 10.374]]}}, "structure_relaxed_by_dft": {"cubic_cell_side_angstrom": 14.842, "positions_angstrom": {"Ge": [[14.344, 13.848, 7.651], [1.95, 11.297, 11.586], [11.014, 2.596, 12.021], [0.719, 0.747, 6.318], [1.524, 14.642, 10.618], [5.346, 10.602, 12.215], [6.889, 14.162, 4.539], [5.347, 11.395, 3.031], [8.691, 7.743, 7.699], [12.892, 10.647, 11.915], [4.812, 4.568, 14.703], [3.532, 4.769, 3.333], [9.33, 11.551, 12.011], [10.538, 4.558, 8.68], [2.989, 10.605, 0.156], [8.358, 0.267, 10.879], [14.548, 10.58, 3.905], [12.533, 1.683, 14.832], [1.605, 4.415, 13.519], [7.306, 14.381, 8.066], [12.992, 1.357, 3.813], [2.178, 4.24, 6.795], [7.572, 11.114, 6.171], [9.653, 4.918, 5.734], [13.519, 10.51, 0.536], [0.372, 3.32, 1.878], [5.87, 14.405, 1.107], [3.225, 12.963, 14.197]], "Se": [[0.149, 2.956, 6.977], [3.474, 14.346, 1.263], [8.628, 13.694, 12.778], [4.082, 6.189, 1.49], [9.529, 14.391, 8.933], [0.036, 1.448, 0.444], [6.221, 12.303, 7.771], [6.714, 12.145, 1.216], [11.792, 1.203, 5.895], [7.19, 0.981, 6.2], [7.0, 0.846, 2.755], [5.658, 4.15, 4.262], [11.736, 9.523, 2.003], [5.129, 5.811, 12.714], [3.233, 2.873, 14.232], [14.04, 14.585, 9.891], [11.824, 4.606, 6.652], [11.944, 3.038, 9.851], [3.258, 10.329, 2.51], [1.417, 11.534, 5.276], [8.746, 12.663, 4.791], [14.761, 10.464, 10.482], [4.803, 9.306, 14.138], [0.226, 0.201, 4.017], [4.74, 13.149, 4.503], [13.35, 3.683, 3.326], [12.022, 0.567, 12.769], [8.684, 2.545, 11.531], [2.405, 2.704, 3.003], [0.373, 5.295, 0.557], [8.425, 4.039, 7.627], [2.572, 5.386, 8.865], [9.184, 10.087, 7.611], [9.909, 10.805, 14.238], [14.18, 12.146, 2.161], [9.427, 7.263, 5.501], [6.154, 0.397, 9.965], [12.741, 12.134, 13.784], [5.062, 12.961, 12.687]], "Te": [[2.679, 6.529, 12.387], [7.52, 10.081, 10.947], [3.795, 9.307, 10.481], [12.404, 9.861, 5.293], [0.973, 13.677, 13.035], [7.265, 5.677, 2.754], [4.841, 9.176, 7.855], [1.465, 7.634, 8.392], [8.221, 8.99, 0.125], [0.827, 9.252, 14.365], [13.504, 7.323, 5.016], [10.386, 7.583, 1.209], [12.132, 8.335, 12.865], [9.3, 3.919, 3.391], [12.105, 13.552, 6.364], [0.313, 8.218, 2.923], [11.69, 4.05, 14.085], [11.232, 11.639, 10.238], [10.168, 6.895, 9.758], [3.192, 0.295, 6.97], [2.986, 12.836, 9.585], [0.248, 11.323, 7.537], [0.207, 3.257, 11.622], [13.836, 6.568, 11.549], [6.386, 1.015, 13.838], [6.242, 6.826, 7.983], [13.692, 6.997, 8.794], [4.325, 2.789, 6.562], [2.12, 6.163, 5.009], [6.413, 9.481, 4.491], [11.37, 0.452, 1.96], [7.034, 3.342, 0.398], [2.448, 2.215, 10.455]]}}, "run_times": ["melt and quench on a learned NEP in LAMMPS, and an anneal on PET-MAD-S 1.6, 6 runs (100 atoms): 1,744 to 1,828 s each on 4 vCPUs (AMD EPYC).", "r²SCAN+rVV10 relaxation in VASP, 6 runs (100 atoms): 494 to 1,446 s each on 16 vCPUs (AMD EPYC, Intel Xeon).", "r²SCAN response to a field in VASP, 4 runs (100 atoms): 2,723 to 3,867 s each on 16 vCPUs (AMD EPYC).", "r²SCAN+rVV10 force constants in VASP, 4 runs (100 atoms): 747 to 1,000 s each on 16 vCPUs (AMD EPYC).", "r²SCAN+rVV10 elastic constants in VASP, 6 runs (100 atoms): 842 to 1,830 s each on 16 vCPUs (AMD EPYC, Intel Xeon).", "HSE06 levels in VASP, 4 runs (100 atoms): 179 to 280 s each on 16 vCPUs (AMD EPYC).", "r²SCAN optical spectrum in VASP, 4 runs (100 atoms): 497 to 1,348 s each on 16 vCPUs (AMD EPYC, Intel Xeon)."]}